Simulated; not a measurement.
{"formula": "Ca11Mn2N10", "space_group": "Cm", "property": "magnetic ground state among collinear orders", "method": {"name": "r²SCAN", "program": "dft", "known_error": "On insulators without a U in our tests, it told rightly whether a magnet has a net moment or is an antiferromagnet in 124 of 135, missed measured ordered moments by 0.4 μB on average, and gave an order to 9 of 22 that really have none. Its competing phases and elements may have used any of our builds. Put on one zero, their energies agreed within 0.13 meV per atom in nine of ten, but about one magnetic run in fifty ended in another state."}, "notes": ["The moments are spins alone, and a site's is that within a sphere whose radius is about 0.4 of its atom's shortest bond.", "A label such as Mn1 counts that element's sites, in the structure's order."], "caution": "Some of these results are doubtful; see the notes after them.", "values": {"magnetic_order": "ferromagnetic", "kind_of_order_is_decided_in_this_method": false, "net_moment_μB_per_formula_unit": 2.0, "magnetisation_T": 0.058, "site_moments_μB": {"Mn1": 0.8, "Mn2": 0.79, "N1": 0.07, "N2": -0.1, "N5": -0.05, "N6": 0.04}, "list_of_orders": [{"order": "spins opposed in all of the Mn1–Mn2 pairs at 6.08 Å, none of the Mn1–Mn1 pairs at 6.09 Å and none of the Mn1–Mn2 pairs at 6.22 Å", "energy_meV_per_magnetic_atom": -0.1}, {"order": "parallel spins", "energy_meV_per_magnetic_atom": 0}, {"order": "spins opposed in all of the Mn1–Mn2 pairs at 6.08 Å, half of the Mn1–Mn1 pairs at 6.09 Å and none of the Mn1–Mn2 pairs at 6.22 Å", "energy_meV_per_magnetic_atom": 0.5}]}, "structure": {"cell": {"a": 6.326, "b": 10.414, "c": 12.294, "beta": 93.58}, "sites": [["Ca", "2a", 0, 0, 0], ["Ca", "2a", -0.2027, 0, 0.6373], ["Ca", "2a", 0.2183, 0, 0.2556], ["Ca", "4b", 0.2068, 0.2152, 0.5026], ["Ca", "4b", 0.315, 0.305, 0.2477], ["Ca", "4b", 0.3983, 0.1935, 1.0167], ["Ca", "4b", 0.2519, 0.1965, 0.7558], ["Mn", "2a", 0.6283, 0, 0.3849], ["Mn", "2a", 0.5857, 0, 0.8778], ["N", "2a", 0.3122, 0, 0.8928], ["N", "2a", 0.8861, 0, 0.3657], ["N", "4b", 0.1051, 0.166, 0.1313], ["N", "4b", -0.0389, 0.1965, 0.6329], ["N", "4b", 0.2061, 0.3575, 0.9012], ["N", "4b", 0.4854, 0.1422, 0.3669]], "relaxed_in": "r²SCAN", "starting_structure": "a calculated one from the Materials Project"}, "ground_state": {"method": "r²SCAN", "program": "dft", "energy_above_hull_meV_per_atom": 79}, "notes_on_the_results": {"notes": ["By their coarse meshes of k-points, the list's energies can be several meV off.", "The lowest orders that were compared lie within 1 meV per magnetic atom of each other, so in this method the crystal would order only below about 10 K, if at all, unless other pairs of spins couple more strongly.", "The crystal's relaxation moved far from the starting structure.", "The magnetic order is undecided, since the lowest states are too close to rank with confidence. One of them has opposed spins and no net moment, and the values are for another.", "No state is clearly lower than this one, of those found from 18 collinear starts. The list's distances and energies, per Mn, are from rougher runs with fewer k-points, on the structure relaxed from parallel spins. With the full k-points, and relaxed only where that promised a gain, the best other state lies 0.1 meV per Mn lower. That is so slight that parallel spins are shown by convention. In the rougher runs, an opposed order at +1.3 meV per Mn has a gap in r²SCAN that is 0.16 eV wider than parallel spins'. The list leaves out further states, from +0.5 up.", "Without a U, the gap in r²SCAN of a compound with moments on an open d shell can be several times too narrow."]}}